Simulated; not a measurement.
{"material": "amorphous Si₃₉Te₆₁", "family": "selector and phase-change alloys", "design": {"base": "Te", "second": "Si", "second_percent": 39, "third": null, "third_percent": 0, "fourth": null, "fourth_percent": 0}, "nominal_atomic_percent": {"Si": 39.0, "Te": 61.0}, "method": "One cell of this glass, which learned potentials quenched from the melt and DFT then relaxed. One cell's values scatter about the glass's. The melts were cooled under a load, which was chosen to bring six trial glasses near their measured densities. So fast a quench leaves more disorder than a real glass has, and the composition may really crystallise or unmix. VASP then calculated the cells in r²SCAN+rVV10 at one k-point, without spin. A cell counts as relaxed if no force is over 0.15 eV/Å. A learned potential proposes how the ions follow a strain or a field, and directions in which it slides are pinned. That can leave one cell's modulus a fifth too high. The moduli are Voigt's averages, an upper bound. Neighbours are counted within 0.4 Å of the sum of their covalent radii but not across four-membered rings, and their means are over the atoms. The mean bond length averages each kind of bond's median. The formation energy is from the elements' crystals and molecules, whose runs had their own cutoff and k-meshes, with no correction. The electrons' responses are plain r²SCAN's. The spectrum is of independent electrons on a finer mesh, with the empty bands raised by HSE06's shift. Tauc's line is fitted where α is 100,000 to 400,000 per cm. The index is at 1550 nm, from that spectrum alone. The index leaves out the defects' absorption, below the Tauc gap or under 0.25 eV in r²SCAN. A nearly gapless cell's index can be a fifth from the others'.", "check_against_measurements": {"summary": "Against measurements on chalcogenide films and glasses, this method's mean error, and its root-mean-square error in a change, were: density 3% low and 4% (32 cases, and 1 with no value); Young's modulus 14% low and 20% (32 cases); index 7% high and 11% (18 cases); dielectric constant κ 4% high and 24% (8 cases, and 2 with no value); Tauc gap 22% low and 29% (27 cases). Over amorphous materials of all sorts, they were 1% high and 2% for 50 bond lengths, and 1% high and 13% for 53 coordination numbers. Between like materials the Tauc gap did no better than predicting no change. There were too few cases to judge dielectric constant κ. No formation energy or thermal conductivity was compared.", "properties": {"density": {"bar": "met", "least_change_taken_as_resolved": "10%"}, "Young's modulus": {"bar": "missed, with an error in a change of 20%, against a bar of 13% and 44% for predicting no change", "least_change_taken_as_resolved": "22%"}, "refractive index": {"bar": "missed, with an error in a change of 11%, against a bar of 3.5% and 22% for predicting no change", "least_change_taken_as_resolved": "13%"}, "mean bond length": {"bar": "missed, with an error in a change of 2.7% among films, against a bar of 2% and 22% for predicting no change", "least_change_taken_as_resolved": "4%"}, "mean coordination number": {"bar": "missed, with an error in a change of 13% (15% among films), against a bar of 10% and 69% for predicting no change", "least_change_taken_as_resolved": "17%"}}, "failed": {"Tauc gap, between like materials": "an error in a change of 29%, against a bar of 9% and 24% for predicting no change"}}, "atoms_in_the_cell": {"Si": 39, "Te": 61}, "density_g_per_cm3": 4.195, "youngs_modulus_gpa": 21.821, "mean_coordination": 2.78, "mean_bond_length_angstrom": 2.519, "formation_energy_ev_per_atom": 0.025, "bulk_modulus_gpa": 15.166, "shear_modulus_gpa": 8.658, "failures": [], "structure_from_the_learned_potential": {"cubic_cell_side_angstrom": 15.146, "positions_angstrom": {"Si": [[12.913, 2.89, 8.013], [3.931, 7.68, 5.855], [2.285, 11.563, 13.068], [2.179, 9.777, 1.457], [7.049, 6.241, 1.853], [0.516, 12.766, 14.021], [5.601, 5.536, 8.435], [14.18, 2.982, 13.331], [2.015, 9.373, 8.334], [14.676, 4.034, 1.496], [1.939, 8.346, 4.732], [6.79, 14.688, 1.749], [14.679, 3.525, 3.732], [2.823, 1.007, 7.107], [10.26, 6.682, 13.627], [8.079, 5.823, 13.498], [1.366, 2.617, 13.678], [5.922, 6.868, 4.887], [8.239, 12.435, 11.57], [8.846, 4.771, 1.362], [12.652, 1.158, 9.524], [9.782, 1.972, 7.71], [6.211, 3.257, 8.797], [1.16, 10.203, 11.403], [8.222, 12.903, 2.407], [12.736, 2.2, 5.791], [14.065, 11.072, 14.121], [9.15, 9.076, 10.992], [11.156, 10.257, 5.913], [13.626, 12.247, 1.749], [8.197, 12.838, 13.894], [4.708, 14.758, 4.912], [10.442, 10.372, 9.535], [2.391, 1.553, 10.488], [1.232, 6.799, 3.071], [7.484, 5.561, 11.278], [1.012, 1.653, 8.539], [12.067, 12.113, 3.531], [2.253, 14.789, 11.918]], "Te": [[5.301, 6.602, 10.694], [7.416, 2.265, 6.82], [2.598, 3.705, 11.748], [9.273, 6.784, 9.973], [2.678, 0.517, 14.225], [12.483, 4.409, 4.573], [14.988, 13.976, 11.932], [3.977, 12.94, 11.744], [12.633, 9.198, 9.055], [10.248, 9.176, 13.267], [3.786, 10.748, 14.919], [4.418, 14.126, 2.456], [14.321, 5.482, 12.997], [1.09, 11.528, 9.255], [13.018, 12.0, 5.856], [0.357, 8.41, 6.666], [2.566, 10.629, 3.783], [10.735, 0.723, 5.72], [6.851, 1.896, 2.685], [11.711, 7.966, 6.744], [10.805, 9.929, 3.42], [12.997, 2.57, 0.392], [2.775, 7.374, 1.152], [13.996, 9.485, 12.234], [6.954, 10.297, 11.041], [1.906, 3.781, 0.697], [5.288, 5.05, 3.246], [14.665, 9.896, 1.211], [6.588, 14.837, 14.279], [14.498, 14.882, 8.483], [10.763, 6.387, 0.938], [4.541, 1.192, 9.102], [11.963, 12.113, 14.974], [9.455, 14.973, 14.271], [9.393, 3.061, 3.133], [10.803, 4.25, 8.08], [3.366, 5.649, 7.33], [1.621, 4.723, 4.439], [7.513, 8.193, 3.423], [1.969, 7.992, 10.464], [6.421, 7.256, 14.756], [7.012, 14.142, 5.816], [8.201, 3.508, 14.438], [0.357, 13.863, 1.176], [12.433, 1.723, 11.978], [2.87, 13.733, 6.391], [10.281, 0.267, 9.533], [4.029, 2.054, 5.161], [14.112, 6.494, 1.932], [9.241, 11.067, 7.402], [0.012, 3.979, 8.366], [7.632, 3.072, 10.854], [7.144, 11.761, 4.378], [4.326, 9.689, 7.331], [10.795, 12.265, 11.18], [7.118, 14.309, 10.521], [14.79, 1.191, 4.688], [11.802, 5.695, 11.847], [8.052, 11.15, 0.599], [10.517, 13.974, 2.74], [7.389, 6.498, 6.916]]}}, "structure_relaxed_by_dft": {"cubic_cell_side_angstrom": 15.204, "positions_angstrom": {"Si": [[12.927, 2.868, 8.078], [3.932, 7.665, 5.886], [2.329, 11.597, 13.08], [2.269, 9.755, 1.404], [7.126, 6.249, 1.841], [0.527, 12.725, 14.074], [5.563, 5.514, 8.464], [14.17, 3.019, 13.379], [1.961, 9.426, 8.299], [14.677, 4.006, 1.522], [2.006, 8.336, 4.675], [6.82, 14.767, 1.66], [14.708, 3.495, 3.762], [2.868, 1.065, 7.174], [10.292, 6.654, 13.617], [8.097, 5.813, 13.555], [1.279, 2.62, 13.72], [5.925, 6.88, 4.909], [8.223, 12.602, 11.731], [8.898, 4.754, 1.341], [12.659, 1.166, 9.604], [9.793, 1.894, 7.811], [6.219, 3.245, 8.846], [1.143, 10.226, 11.445], [8.34, 13.037, 2.291], [12.729, 2.187, 5.858], [14.137, 11.034, 14.245], [9.188, 9.163, 11.097], [11.165, 10.363, 5.991], [13.739, 12.262, 1.773], [8.238, 13.344, 13.967], [4.775, 14.797, 4.972], [10.443, 10.515, 9.658], [2.4, 1.597, 10.525], [1.265, 6.771, 3.036], [7.499, 5.601, 11.323], [1.021, 1.698, 8.586], [12.152, 12.238, 3.564], [2.228, 14.881, 11.962]], "Te": [[5.281, 6.58, 10.723], [7.447, 2.237, 6.886], [2.596, 3.718, 11.826], [9.273, 6.87, 10.018], [2.653, 0.58, 14.263], [12.569, 4.44, 4.671], [15.036, 13.997, 12.018], [3.913, 13.015, 11.655], [12.64, 9.336, 9.126], [10.326, 9.162, 13.365], [3.854, 10.771, 14.913], [4.483, 14.204, 2.535], [14.306, 5.522, 13.069], [1.022, 11.552, 9.275], [13.026, 12.103, 5.939], [0.342, 8.524, 6.55], [2.813, 10.565, 3.722], [10.683, 0.74, 5.715], [6.901, 1.864, 2.742], [11.727, 8.075, 6.842], [10.851, 10.079, 3.471], [13.013, 2.54, 0.386], [2.769, 7.334, 1.059], [14.064, 9.484, 12.319], [6.991, 10.364, 11.266], [1.846, 3.763, 0.694], [5.34, 5.076, 3.246], [14.826, 9.908, 1.277], [6.149, 14.73, 14.435], [14.551, 15.005, 8.556], [10.868, 6.289, 0.846], [4.567, 1.168, 9.192], [12.056, 12.119, 15.088], [10.035, 14.964, 14.089], [9.418, 3.032, 3.128], [10.805, 4.212, 8.122], [3.334, 5.626, 7.338], [1.665, 4.672, 4.374], [7.525, 8.193, 3.44], [1.89, 8.021, 10.419], [6.52, 7.324, 14.822], [7.055, 14.109, 5.883], [8.162, 3.499, 14.504], [0.428, 13.868, 1.15], [12.42, 1.756, 12.039], [2.853, 13.866, 6.418], [10.279, 0.151, 9.608], [4.213, 2.077, 5.294], [14.144, 6.491, 2.039], [9.249, 11.189, 7.504], [15.143, 3.994, 8.449], [7.685, 3.108, 10.861], [7.345, 11.867, 4.303], [4.306, 9.69, 7.352], [10.801, 12.368, 11.377], [7.209, 14.287, 10.265], [14.763, 1.17, 4.732], [11.846, 5.74, 11.801], [8.161, 11.367, 0.445], [10.679, 14.102, 2.628], [7.369, 6.451, 6.949]]}}, "run_times": ["melt and quench on a learned NEP in LAMMPS, and an anneal on PET-MAD-S 1.6, 6 runs (100 atoms): 604 to 713 s each on 4 vCPUs (AMD EPYC).", "r²SCAN+rVV10 relaxation in VASP, 6 runs (100 atoms): 422 to 816 s each on 16 vCPUs (AMD EPYC, Intel Xeon).", "r²SCAN response to a field in VASP, 4 runs (100 atoms): 1,151 to 1,958 s each on 16 vCPUs (AMD EPYC, Intel Xeon).", "r²SCAN+rVV10 force constants in VASP, 4 runs (100 atoms): 496 to 1,152 s each on 16 vCPUs (AMD EPYC, Intel Xeon).", "r²SCAN+rVV10 elastic constants in VASP, 6 runs (100 atoms): 764 to 1,088 s each on 16 vCPUs (AMD EPYC, Intel Xeon).", "HSE06 levels in VASP, 4 runs (100 atoms): 130 to 234 s each on 16 vCPUs (AMD EPYC, Intel Xeon).", "r²SCAN optical spectrum in VASP, 4 runs (100 atoms): 434 to 732 s each on 16 vCPUs (AMD EPYC, Intel Xeon)."]}